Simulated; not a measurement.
{"formula": "InIrSe3", "space_group": "R-3", "property": "effective masses", "method": {"name": "r²SCAN+rVV10 without spin–orbit coupling or phonons, as the bare bands' conductivity masses, averaged over each edge's carriers at 300 K", "program": "The DFT code and BoltzTraP2 26.3.1"}, "notes": ["A carrier's mass is the harmonic mean over directions.", "The distance to the next band is the least at one k-point, among the states within 0.1 eV of the edge.", "Spin–orbit coupling on its heavy atoms can change the masses markedly.", "Coordinates of k are in the reciprocal axes of the conventional cell."], "caution": "Some of these results are doubtful; see the notes after them.", "structure": {"cell": {"a": 6.573, "c": 19.561}, "sites": [["In", "3a", 0, 0, 0], ["In", "3b", 0, 0, 0.5], ["Ir", "6c", 0, 0, 0.1743], ["Se", "18f", 0.0161, 0.3159, 0.9021]], "relaxed_in": "r²SCAN+rVV10", "starting_structure": "a calculated one from the Alexandria database"}, "values": {"electron_mass_mₑ": 0.16, "electron_masses_by_direction_mₑ": {"in the ab plane": 0.16, "along c": 0.17}, "electron_density_of_states_mass_mₑ": 0.15, "effective_density_of_conduction_states_at_300_K_per_cm3": 1.4e+18, "conduction_bottom_at": "Γ", "distance_to_the_next_conduction_band_eV": 1.71, "hole_mass_mₑ": 1.0, "hole_masses_by_direction_mₑ": {"in the ab plane": 0.79, "along c": 3.0}, "hole_density_of_states_mass_mₑ": 3.5, "effective_density_of_valence_states_at_300_K_per_cm3": 1.7e+20, "valence_top_at": "zone-boundary point k = (0.5, 0, 0.5)", "distance_to_the_next_valence_band_eV": 0.22}, "ground_state": {"method": "r²SCAN+rVV10", "program": "dft", "energy_above_hull_meV_per_atom": 63, "magnetic_order": "none"}, "notes_on_the_results": {"notes": ["The gap of these bands, 0.33 eV, is well under HSE06's with spin–orbit coupling, 0.75, so a light band's mass is probably too light.", "The remaining notes are on the crystal's structure and ground state.", "In r²SCAN+rVV10, a gap as narrow as this crystal's is often half the real one, or less."], "on_the_method": {"known_error": "These bands' gap is far from HSE06's, which our tests don't cover, and a light band's mass can then be off by a factor of two or more."}}, "run_times": {"this_property": ["r²SCAN+rVV10 single point with band energies, 6 runs (10 atoms, 100 k-points): from 7 s (bands at 48 k-points) to 19 s (bands at 320 k-points) on 16 vCPUs (AMD EPYC), summing to 81 s.", "r²SCAN+rVV10 single point with band energies (10 atoms, 100 k-points, bands at 1 k-point): 9 s on 4 vCPUs (AMD EPYC).", "BoltzTraP2, band interpolation and Boltzmann transport (10 atoms, 4 bands, 601 irreducible k-points): 35 s on 4 vCPUs (AMD EPYC).", "Together these used 25 vCPU-minutes."]}}